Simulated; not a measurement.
{"formula": "La3RhIn3Si2", "space_group": "P-62m", "property": "orbital make-up of the electronic states", "method": {"name": "r²SCAN, with Löwdin's projections of the states", "program": "our DFT code", "known_error": "In our tests on 61 crystals, our DFT code and VASP agreed within 0.05 eV on a centre and 1 point on a share nine times in ten, but another choice of orbitals often changes a share by 10 to 60% of itself, and typically moves a centre by 0.1 eV, or by 0.3 for an early metal's d and 0.7 for a metal's p."}, "notes": ["Our DFT code projects the states on free atoms' orbitals, made orthogonal by Löwdin's method, and our own script averages over energy, so counts and shares are approximate.", "A shell's centre is the mean energy of the middle 80% of its filled states, over all its element's atoms, and its marks are the means around their 10% and 90% points. Its count includes its share of the bonds, so a formally empty shell has one too.", "Energies are from the Fermi level, and states are counted down to −12 eV, or −17 for La 5d, In 5s, In 5p and Si 3p. A shell may have gaps between its marks, so its centre is a mean and needn't be a level. Weight in a distant band can pull a mark far out, and the centre too.", "Densities of states are of both spins, and are converged to about 5%, except beside narrow peaks and in dips. Those at the Fermi level are averaged over about 0.1 eV, so beside a steep edge they take in its tail.", "The rest of the states lies in shells that aren't named, such as most elements' outer s, or in no orbital, as between the atoms. Most metals' empty p shells aren't projected on, so their neighbours' counts and shares take in part of that weight.", "The d shell of La is wide enough to take in part of the neighbours' states, so its weight in the filled states and at the Fermi level can be too high.", "The f shell of La is empty in the free atom, so its count is mixed in from other states, and its weight in the filled states and at the Fermi level depends much on the projection.", "These states are calculated without spin–orbit coupling, which would split In 5p."], "values": {"filled_shells": {"La 5d": {"electrons_per_atom": 2.2, "centre_eV": -2.37, "lower_mark_eV": -6.7, "upper_mark_eV": -0.4}, "La 4f": {"electrons_per_atom": 0.2, "centre_eV": -1.82, "lower_mark_eV": -4.4, "upper_mark_eV": -0.4}, "Rh 4d": {"electrons_per_atom": 8.3, "centre_eV": -2.39, "lower_mark_eV": -3.5, "upper_mark_eV": -1.4}, "In 5s": {"electrons_per_atom": 1.1, "centre_eV": -6.01, "lower_mark_eV": -8.4, "upper_mark_eV": -2.4}, "In 5p": {"electrons_per_atom": 1.9, "centre_eV": -2.92, "lower_mark_eV": -7.2, "upper_mark_eV": -0.7}, "Si 3p": {"electrons_per_atom": 2.9, "centre_eV": -2.35, "lower_mark_eV": -5.1, "upper_mark_eV": -1.1}}, "states_at_the_fermi_level_per_eV_per_atom": 0.28, "mean_states_per_eV_per_atom_in_ranges_from_the_fermi_level": {"−1.5 to 0 eV": 0.47, "−0.3 to 0 eV": 0.33, "0 to 0.3 eV": 0.44, "0 to 1.5 eV": 0.7}, "shares_at_the_fermi_level_percent": {"La 5d": 58, "In 5p": 17, "Rh 4d": 7, "Si 3p": 6, "La 4f": 6, "In 5s": 1, "the rest": 6}, "states_at_the_fermi_level_per_eV_per_atom_of_its_element": {"La 5d": 0.48, "La 4f": 0.047, "Rh 4d": 0.18, "In 5s": 0.008, "In 5p": 0.14, "Si 3p": 0.07}}, "structure": {"cell": {"a": 7.467, "c": 4.507}, "sites": [["La", "3f", 0.4063, 0, 0], ["Rh", "1a", 0, 0, 0], ["In", "3g", 0.7613, 0, 0.5], ["Si", "2d", "1/3", "2/3", 0.5]], "relaxed_in": "r²SCAN", "starting_structure": "a calculated one from the Alexandria database"}, "ground_state": {"method": "r²SCAN", "program": "our DFT code", "energy_above_hull_meV_per_atom": 78, "magnetic_order": "none"}, "notes_on_the_results": {"notes": ["Within 1.5 eV of the Fermi level the density of states, per eV and atom and averaged over about 0.1 eV, is highest (1.42) at +1.30 eV. Within 1.5 eV of the Fermi level it is lowest (0.28) at the Fermi level."]}, "run_times": {"this_property": ["Our DFT code, r²SCAN single point with density of states (9 atoms, 288 k-points, 1,500-point k-mesh for the density of states): 14 s on 16 vCPUs (AMD EPYC)."]}}